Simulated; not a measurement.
{"formula": "Ca2ZrO4", "space_group": "Pbam", "property": "barrier to an ion's migration", "of": {"ion": "Ca", "charge": 2, "mechanism": "vacancy", "path": "the easiest"}, "method": {"name": "r²SCAN in a supercell, on paths from nudged elastic bands in the learned potential PET-MAD", "program": "The DFT code, with UPET 0.3.1 and ASE 3.30 for the paths", "known_error": "For doubly charged ions in crystals without moments we have compared only four barriers with measurements, which plain r²SCAN missed by 0.1 to 0.3 eV, three of them too low."}, "notes": ["The barrier is the least energy, above the lowest form of one isolated vacancy, at which the hops that were found join into an endless path. The energy to make the vacancy, its binding to other defects, and zero-point motion are left out.", "The supercell has 56 atoms and repeats every 8.7 Å, with the crystal's lattice held. The vacancy is made by removing Ca²⁺, against a uniform background charge, so no polaron goes with it.", "The potential's own values and the size corrections come from structures that the learned potential PET-MAD relaxed and DFT didn't. The potential was trained on r²SCAN, and has no notion of charge.", "Each energy has its own size correction, for the strain between the defect and its periodic copies, which the potential finds in a cell of 224 atoms. By a sum over point charges, the charge's interaction with its copies makes the barrier too high by about 0.8 eV divided by the static permittivity, which wasn't calculated.", "Fixed settings of the search for hops, unless a run says otherwise: BFGS relaxes the defect's forms to 0.015 eV/Å or for 150 steps, whichever comes first. A band starts with 5 to 9 images between its ends, and has springs of 1 eV/Å² and the improved tangent. FIRE moves it to 0.3 eV/Å or for 25 steps, and then, with its top image climbing and looser limits for the others, to 0.04 eV/Å or for 80 steps. A band that passes a resting place is split there. A top image that hasn't settled is then moved on its own, by BFGS. A hop is given up if its ends relax to other places, if over 0.12 eV/Å is left on its top image, or if an atom jumps over 2.2 Å between images. In a larger cell BFGS relaxes each form and saddle to 0.01 eV/Å or for 110 steps, with a saddle kept from moving along its band. Any band still running 120 minutes into the search is stopped, and so is any relaxation at 180 minutes.", "Fixed settings of DFT's correction of a hop: it takes up to 10 quasi-Newton steps, which start from the potential's force constants and move no atom over 0.2 Å. They end once the next is predicted to change the energy by under 0.02 eV, or 0.06 after the last that is allowed, and that change is added. A saddle whose first forces reach 0.15 eV/Å (rms) is also tested by a step off it.", "The remaining notes are on the crystal's structure and ground state.", "The gap in r²SCAN is typically 20 to 30% too narrow, by our tests."], "caution": "Some of these results are doubtful; see the notes after them.", "values": {"barrier_eV": 0.63, "path_crosses_the_crystal": "along c", "hops_calculated_in_DFT": [{"between": "two Ca sites", "length_Å": 3.29, "direction": "along c", "saddle_above_the_lowest_form_eV": 0.63}], "neighbours_of_the_moving_ion": {"at_the_limiting_saddle": "4 O at 2.15 to 2.50 Å, 1 more O at 2.90 Å and 3 Zr at 3.16 to 3.70 Å", "nearest_other_atom_there": "O at 3.22 Å", "nearest_O_there_had_they_not_moved": "2.03 to 2.48 Å", "nearest_O_when_it_is_on_its_lattice_site": "6 at 2.35 to 2.50 Å"}, "size_correction_in_the_barrier_eV": -0.06, "by_the_learned_potential_alone": {"barrier_eV": 0.63, "energies_along_the_limiting_hop_without_size_correction_eV": [0.0, 0.14, 0.51, 0.68, 0.56, 0.69, 0.52, 0.13, 0.0], "limiting_hop_bows_by_Å": 0.6}}, "structure": {"cell": {"a": 5.716, "b": 9.854, "c": 3.289}, "sites": [["Ca", "4g", 0.0667, 0.3197, 0], ["Zr", "2b", 0, 0, 0.5], ["O", "4g", 0.2293, 0.0439, 0], ["O", "4h", 0.1389, 0.8055, 0.5]], "relaxed_in": "r²SCAN", "starting_structure": "a calculated one from the Open Quantum Materials Database"}, "ground_state": {"method": "r²SCAN", "program": "dft", "energy_above_hull_meV_per_atom": 0, "magnetic_order": "none"}, "notes_on_the_results": {"notes": ["In the potential, and before any correction for the cell's size, the limiting hop has a resting place on the way, 0.13 eV below the saddle.", "On the potential's vacancy and saddle, r²SCAN found forces of 0.15 eV/Å (rms). Relaxing them in r²SCAN moved atoms by up to 0.04 Å. That took 1 step for the vacancy and 1 step for the saddle.", "By the potential alone, on structures that it relaxed and with its size corrections, joining hops into one network in the ac plane takes 0.39 eV more than its own easiest path.", "Joining hops into one network in all three directions takes 2.02 eV, by a calculation that rests partly on structures which only the potential relaxed.", "In the supercell the potential has 0.69 eV for the saddle that limits its own easiest path, and on the same structures, with no atom moved, a second potential, PET-OMat, has 0.62 eV.", "The search follows a limited number of forms and hops, and can miss a lower path. Of 5 candidate hops, 4 were followed to a saddle.", "The remaining notes are on the crystal's structure and ground state.", "Learned potentials relaxed some other structures of this formula and put them higher, and DFT didn't calculate them, so one may still be lower."]}, "run_times": {"this_property": ["The learned potential PET-MAD, relaxations and nudged elastic bands for a vacancy's hops (55 atoms, at least 4 paths, minima and saddles relaxed again with 223 atoms): 3.0 min on 16 vCPUs (AMD EPYC).", "The learned potential PET-MAD, finite-difference Hessian to precondition DFT's steps, 2 runs (55 atoms): 48 to 52 s each on 4 vCPUs (AMD EPYC).", "r²SCAN single point, 4 runs (55 atoms, 1 k-point, charged cell): 11 to 21 s each on 4 vCPUs (AMD EPYC), summing to 61 s.", "Together these used 58 vCPU-minutes."]}}